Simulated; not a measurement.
{"formula": "Ta8Mo", "space_group": "I4/mmm", "property": "electric field gradients and quadrupole couplings", "method": {"name": "r²SCAN", "program": "dft", "known_error": "In our tests on 74 crystals, 83 quadrupole couplings of various elements lay typically 10% from the measured ones, and within 25% four times in five, though small ones can be far off."}, "notes": ["Spin–orbit coupling is left out, which can move the gradients at and beside Ta. In our tests it moved some heavy elements' by next to nothing, and Bi's in Bi₂Se₃ by over half."], "caution": "Some of these results are doubtful; see the notes after them.", "values": {"sites": null}, "structure": {"cell": {"a": 9.882, "c": 3.268}, "sites": [["Ta", "8h", 0.3374, 0.3374, 0], ["Ta", "8i", 0.3348, 0, 0], ["Mo", "2a", 0, 0, 0]], "relaxed_in": "r²SCAN", "starting_structure": "a calculated one from the Alexandria database"}, "ground_state": {"method": "r²SCAN", "program": "dft", "energy_above_hull_meV_per_atom": 17, "magnetic_order": "none"}, "notes_on_the_results": {"notes": ["The gradients are for atoms at rest. Vzz is the tensor's principal value of largest size, in 10²¹ V/m², and η its asymmetry. C_Q is the size of eQVzz/h, for ⁹⁵Mo, which has spin 5/2 and Q = −22 mb (Stone, IAEA, INDC(NDS)-0833, 2021). A site's number counts its element's sites in the structure's order. None is given as a value, since a gradient at Mo didn't settle.", "The gradient at Mo didn't settle, since its Vzz of about −0.14 changes by 0.06 on a coarser mesh of k-points.", "Vzz at other sites: Ta1 −2.39, Ta2 +3.26.", "At another element's site that isn't called unsure, a coarser mesh of k-points may change the gradient by up to a quarter, or by 0.04 × 10²¹ V/m² where it is small."]}, "run_times": {"this_property": ["r²SCAN single point with electric field gradients (9 atoms, 2,592 k-points): 13 s on 16 vCPUs (AMD EPYC).", "r²SCAN single point with electric field gradients (9 atoms, 1,280 k-points): 17 s on 4 vCPUs (AMD EPYC).", "Together these used 4.6 vCPU-minutes."]}}